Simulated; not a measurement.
{"formula": "Mg3Pd5", "space_group": "Cmmm", "property": "Bader charges", "method": {"name": "r²SCAN, with Bader's analysis of the density", "program": "our DFT code", "known_error": "In our tests on over 100 crystals, our DFT code's and VASP's mean charges of an element differed by 0.01 e in the median, and by about 0.3 e at most, in perchlorates, where our DFT code's match a calculation with all the electrons."}, "notes": ["Sites are numbered by element in the order of the structure's list, and are given only where an element's atoms differ by 0.05 e or more.", "A Bader charge is not an oxidation state: in a salt it's usually smaller, and in an alloy it also counts how the atoms share the space.", "Our own script averages the atoms' charges, and gives any maximum of the density on a bond between two like atoms of a non-metal or metalloid to those atoms.", "Electrons between the atoms, as in an electride, count as an atom's unless the density has a maximum there."], "structure": {"cell": {"a": 7.093, "b": 8.3, "c": 4.184}, "sites": [["Mg", "2a", 0, 0, 0], ["Mg", "4j", 0, 0.2772, 0.5], ["Pd", "2b", 0.5, 0, 0], ["Pd", "4e", 0.25, 0.25, 0], ["Pd", "4h", 0.2237, 0, 0.5]], "relaxed_in": "r²SCAN", "starting_structure": "a calculated one from the Alexandria database"}, "values": {"mean_charges_e": {"Mg": 1.59, "Pd": -0.96}, "charges_of_unlike_sites_e": {"Pd1": -0.59, "Pd2": -0.99, "Pd3": -1.1}, "mean_basin_volumes_Å3": {"Mg": 5.4, "Pd": 21.4}}, "ground_state": {"method": "r²SCAN", "program": "our DFT code", "energy_above_hull_meV_per_atom": 0, "magnetic_order": "none"}, "run_times": {"this_property": ["Our DFT code, r²SCAN single point with Bader charges (8 atoms, 686 k-points): 25 s on 4 vCPUs (AMD EPYC)."]}}